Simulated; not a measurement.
{"formula": "SrBeAsH", "space_group": "P3m1", "property": "electric field gradients and quadrupole couplings", "method": {"name": "r²SCAN", "program": "dft", "known_error": "In our tests on 74 crystals, 83 quadrupole couplings of various elements lay typically 10% from the measured ones, and within 25% four times in five, though small ones can be far off."}, "notes": ["The gradients are for atoms at rest. Vzz is the tensor's principal value of largest size. A coupling is the size of eQVzz/h, for the isotope's tabulated quadrupole moment Q (Stone, IAEA, INDC(NDS)-0833, 2021).", "Our tests had no ²H.", "The remaining notes are on the crystal's structure and ground state.", "The gap in r²SCAN is typically 20 to 30% too narrow, by our tests."], "values": {"sites": {"Sr": {"Vzz_1e21_V_per_m2": 2.08, "asymmetry": 0.0, "isotope": "87Sr", "quadrupole_coupling_size_MHz": 15.3, "highest_NQR_line_MHz": 2.56}, "Be": {"Vzz_1e21_V_per_m2": -0.118, "asymmetry": 0.0, "isotope": "9Be", "quadrupole_coupling_size_MHz": 0.151, "highest_NQR_line_MHz": 0.075}, "As": {"Vzz_1e21_V_per_m2": -7.22, "asymmetry": 0.0, "Vzz_axis": "along c", "isotope": "75As", "quadrupole_coupling_size_MHz": 54.3, "highest_NQR_line_MHz": 27.1}, "H": {"Vzz_1e21_V_per_m2": 0.58, "asymmetry": 0.0, "isotope": "2H", "quadrupole_coupling_size_MHz": 0.04, "highest_NQR_line_MHz": 0.03}}}, "structure": {"cell": {"a": 3.999, "c": 4.719}, "sites": [["Sr", "1a", 0, 0, 0], ["Be", "1b", "1/3", "2/3", 0.4327], ["As", "1c", "2/3", "1/3", 0.5339], ["H", "1b", "1/3", "2/3", 0.1236]], "relaxed_in": "r²SCAN", "starting_structure": "a calculated one from the Alexandria database"}, "ground_state": {"method": "r²SCAN", "program": "dft", "energy_above_hull_meV_per_atom": 0, "magnetic_order": "none"}, "notes_on_the_results": {"notes": ["By Löwdin's projections, As's p orbital along the axis of Vzz holds 1.37 electrons, and the two across it 1.19 each on average. These counts move charge from anions to cations, so they compare only between sites with like neighbours, and to about 0.03 electron. In our tests an imbalance of under 0.2 electron followed the gradient poorly."]}, "run_times": {"this_property": ["r²SCAN single point with electric field gradients (4 atoms, 800 k-points): 7 s on 4 vCPUs (Intel Xeon).", "r²SCAN single point (4 atoms, 800 k-points): 9 s on 4 vCPUs (Intel Xeon).", "Together these used 64 vCPU-seconds."]}}